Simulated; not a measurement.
{"formula": "BaYCuSeS2", "space_group": "Cmcm", "property": "effective masses", "method": {"name": "r²SCAN without spin–orbit coupling or phonons, as the bare bands' conductivity masses, averaged over each edge's carriers at 300 K", "program": "The DFT code and BoltzTraP2 26.3.1", "known_error": "In our tests against HSE06 with spin–orbit coupling, r²SCAN's mean masses were 8% off for the electrons of 12 semiconductors and 13% off for the holes of nine, which were mostly too light."}, "notes": ["A carrier's mass is the harmonic mean over directions.", "The distance to the next band is the least at one k-point, among the states within 0.1 eV of the edge.", "Coordinates of k are in the reciprocal axes of the conventional cell.", "The remaining notes are on the crystal's structure and ground state.", "r²SCAN puts Cu's and Ag's filled d levels too high, so such a compound's gap is typically 0.6 to 1.1 eV too narrow, and can close."], "values": {"electron_mass_mₑ": 0.66, "electron_masses_by_direction_mₑ": {"along a": 0.37, "along c": 1.0, "along b": 1.1}, "electron_density_of_states_mass_mₑ": 0.76, "effective_density_of_conduction_states_at_300_K_per_cm3": 1.6e+19, "conduction_bottom_at": "zone-boundary point k = (0, 1, 0)", "distance_to_the_next_conduction_band_eV": 0.47, "hole_mass_mₑ": 0.93, "hole_masses_by_direction_mₑ": {"along a": 0.48, "along c": 1.2, "along b": 3.1}, "hole_density_of_states_mass_mₑ": 1.1, "effective_density_of_valence_states_at_300_K_per_cm3": 3e+19, "valence_top_at": "Γ", "distance_to_the_next_valence_band_eV": 0.03}, "structure": {"cell": {"a": 4.056, "b": 13.781, "c": 10.526}, "sites": [["Ba", "4c", 0, 0.2439, 0.25], ["Y", "4a", 0, 0, 0], ["Cu", "4c", 0, 0.532, 0.25], ["Se", "4c", 0, 0.9259, 0.25], ["S", "8f", 0, 0.3732, 0.5679]], "relaxed_in": "r²SCAN", "starting_structure": "a calculated one from the Open Quantum Materials Database"}, "ground_state": {"method": "r²SCAN", "program": "dft", "energy_above_hull_meV_per_atom": 21, "magnetic_order": "none"}, "run_times": {"this_property": ["r²SCAN single point with band energies (12 atoms, 48 k-points, bands at 42 k-points): 25 s on 4 vCPUs (AMD EPYC).", "r²SCAN single point with band energies, 5 runs (12 atoms, 48 k-points): from 10 s (bands at 93 k-points) to 17 s (bands at 320 k-points) on 16 vCPUs (AMD EPYC), summing to 72 s.", "BoltzTraP2, band interpolation and Boltzmann transport (12 atoms, 6 bands, 455 irreducible k-points): 11 s on 4 vCPUs (Intel Xeon).", "Together these used 22 vCPU-minutes."]}}